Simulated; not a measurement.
{"formula": "BaYAgTe3", "space_group": "P2_1/m", "property": "band gap", "method": {"name": "HSE06, without phonons or spin–orbit coupling, but for the values that name the coupling", "program": "dft", "known_error": "In our tests on 80 compounds of Cu or Ag, HSE06 missed the measured gap by 0.35 eV on average, and was usually too narrow."}, "notes": ["The change that spin–orbit coupling makes to the gap is from HSE06 made self-consistent with it.", "Coordinates of k are in the reciprocal axes of the conventional cell."], "values": {"band_gap_eV": 1.22, "gap_type": "indirect, but nearly direct", "valence_top_at": "Γ", "conduction_bottom_at": "zone-boundary point k = (0, 0, 0.5)", "least_direct_gap_eV": 1.25, "least_direct_gap_at": "Γ", "band_gap_with_spin_orbit_eV": 1.02, "gap_type_with_spin_orbit": "indirect", "least_direct_gap_with_spin_orbit_eV": 1.06}, "structure": {"cell": {"a": 9.16, "b": 4.489, "c": 10.048, "beta": 105.24}, "sites": [["Ag", "2e", 0.0786, 0.25, 0.0837], ["Ba", "2e", 0.1991, 0.25, 0.7506], ["Y", "2e", 0.6776, 0.25, 0.6593], ["Te", "2e", 0.1018, 0.25, 0.3715], ["Te", "2e", 0.5543, 0.25, 0.3409], ["Te", "2e", 0.7506, 0.25, 0.9733]], "relaxed_in": "r²SCAN+rVV10", "starting_structure": "a calculated one from the Alexandria database"}, "ground_state": {"method": "r²SCAN+rVV10", "program": "dft", "energy_above_hull_meV_per_atom": 8, "band_gap_eV": 0.85, "band_gap_with_spin_orbit_eV": 0.7, "magnetic_order": "none"}, "notes_on_the_results": {"notes": ["The remaining notes are on the crystal's structure and ground state.", "The crystal lies 8 meV per atom above another structure of this formula, a measured one (COD 1509226) in space group Cmcm."]}, "run_times": {"this_property": ["HSE06 single point with band energies (12 atoms, 48 k-points, bands at 2 k-points): 26 s on 32 vCPUs (AMD EPYC).", "HSE06 single point with band energies (12 atoms, 12 k-points, bands at 1 k-point): 20 s on 16 vCPUs (AMD EPYC).", "HSE06 single point (12 atoms, 48 k-points): 2.1 min on 32 vCPUs (AMD EPYC).", "HSE06+SOC single point with band energies (12 atoms, 12 k-points, bands at 1 k-point): 96 s on 32 vCPUs (AMD EPYC).", "Together these used 2.3 vCPU-hours."]}}